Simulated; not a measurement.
{"formula": "MgCd2ZnO4", "space_group": "Imma", "property": "point defect", "of": {"defect": "Cd vacancy", "site": ["Cd", "4a", 0, 0, 0]}, "method": {"name": "HSE06 supercell at one k-point, with the atoms held where r²SCAN left them after a search in PBEsol, and corrected for its size", "program": "VASP 6.6.1, with our DFT code for the band gap and the permittivities, and pydefect 0.10.1 for the correction", "known_error": "This sort of defect wasn't checked systematically, but donors' levels deeper than 0.1 eV were 0.3 eV from measured ones on average, and anion vacancies' 0.5 eV; it binds localised holes less deeply than our study in r²SCAN, by up to 2 eV in the widest gaps."}, "notes": ["At a charge of 0 or above, the vacancy's holes can bond the anions around it in many ways. So further starting structures brought those anions together, or moved one towards the empty site. The most promising new structures, if any, were also relaxed in r²SCAN, and count where it finds them clearly lower. A still lower one isn't ruled out.", "Only the nearest neighbours are listed, so longer bonds may be left out.", "The remaining notes are on the crystal's structure and ground state.", "The gap of an oxide of Zn, Cd, In or tetravalent Sn in r²SCAN is often half the real one."], "caution": "Some of these results are doubtful; see the notes after them.", "structure": {"cell": {"a": 6.327, "b": 6.345, "c": 8.975}, "sites": [["Mg", "4c", 0.25, 0.25, 0.25], ["Cd", "4a", 0, 0, 0], ["Cd", "4d", 0.25, 0.25, 0.75], ["Zn", "4b", 0, 0, 0.5], ["O", "8h", 0, 0.0206, 0.2577], ["O", "8i", 0.2314, 0.25, 0.4894]], "relaxed_in": "r²SCAN", "starting_structure": "a calculated one from the Alexandria database"}, "values": {"host_band_gap_eV": 1.92, "stable_charges": null, "transition_levels": [{"charges": "+2/-2", "above_valence_band_eV": null, "below_conduction_band_eV": null}]}, "ground_state": {"method": "r²SCAN", "program": "our DFT code", "energy_above_hull_meV_per_atom": 77, "magnetic_order": "none"}, "notes_on_the_results": {"notes": ["Charges from +2 to −2 were calculated, in a supercell of 96 atoms whose images lie 11.0 Å apart. There, at one mean-value k-point, away from Γ, VASP relaxed 30 defect structures with PBEsol, and then, with r²SCAN, the best at each charge that the defect held. A relaxation stops, often at its first step in the second functional, once it is predicted to gain under 4 meV more in the first or 8 meV in the second, and that gain is counted. One that runs out of steps may have up to 50 meV left. The size correction (after Kumagai and Oba) uses a static permittivity of 17.7 to 18.5 by axis. Of two sites it is on the one that is lowest at a charge of −2, by 0.15 eV in PBEsol. Its other charges were started only there, and on another site its levels may differ.", "VASP then ran HSE06 on four of the defect's structures and on the perfect cell, with the atoms held. Those are the states that were stable in r²SCAN or might become so, and the hybrid hasn't tested any other charge. The valence-band top is the perfect cell's highest level, moved by r²SCAN's step from its k-point to the true top, and the gap of 1.9 eV is HSE06's by our DFT code.", "As the Fermi level rises through the gap, the defect's charge seems to go from +2 to −2. (+2/−2) isn't settled: at a charge of −1, the study in r²SCAN, with self-interaction taken out, traps its hole, and the hybrid binds it less than that study does, and by under 0.6 eV if at all, on a structure from that study. Whatever that state's energy, the charges 0 and −2 cross 0.28 eV above the valence-band top and 1.65 eV below the conduction-band bottom. The charge of +2 may not be stable at all, since the state at a charge of −1 may lie lower.", "Counting from the valence-band top, the study from r²SCAN's energies, in the same gap, has (+2/−1) unsettled at 0.30 eV; (−1/−2) at 0.55 eV. That study's energy at a charge of −1 isn't plain r²SCAN's, whose self-interaction tends to spread a carrier. The trapped hole's energy is taken from its orbital, as calculated in the same structure without that carrier. Not all of that study's levels are settled.", "At a charge of −2, its 6 nearest O (at first 2.32 Å away) move about 0.1 Å outwards. At a charge of +2, one O atom nearby moves 1.9 Å, into the empty site, and then has 2 O at 1.48 Å.", "At a charge of +2, HSE06 leaves a force of 1.3 eV/Å, net of any in the perfect cell, on an atom, so that state might gain up to some tenths of an eV by relaxing. With self-interaction taken out, the study in r²SCAN traps a hole 0.55 eV from the valence-band top, at a charge of −1. Methods can differ by half an eV or more on such a carrier, even on one structure.", "These further numbers aren't settled. A state at a charge of −1 isn't counted, since a carrier is bound less than in r²SCAN with its self-interaction taken out. If it is counted, then by HSE06's own states, at +2, 0, −1 and −2, the metastable (−1/−2) lies 0.22 eV above the valence-band top, and (+2/−2) lies 0.38 eV above the valence-band top. The energy of so spread a hole depends on the cell. At its one k-point, the perfect crystal's highest filled level lies 0.23 eV below the valence-band top, and the hole gains up to 0.12 eV by exchange with itself."]}, "run_times": {"this_property": ["Our DFT code, r²SCAN single point (16 atoms, 4×4×4 k-mesh): 14 s on 4 vCPUs (Intel Xeon Platinum 8488C).", "Our DFT code, HSE06 single point with band energies, 2 runs (16 atoms, 75 k-points): 45 s (bands at 3 k-points) and 59 s (bands at 1 k-point) on 16 vCPUs (AMD EPYC).", "Our DFT code, r²SCAN single point with band energies (16 atoms, 5×5×5 k-mesh, bands at 4 k-points): 6 s on 16 vCPUs (AMD EPYC).", "Our DFT code, r²SCAN DFPT Γ-point phonons, permittivity and Born charges with their ground state (16 atoms, 5×5×5 k-mesh, 7×7×7 k-mesh for the density and further k-points of its own for the field's response): 96 s on 16 vCPUs (AMD EPYC).", "pydefect, finite-size charge corrections, 29 runs: 1 to 4 s each on 4 vCPUs, summing to 66 s.", "Its runs, timed or not, include those on the perfect crystal, and the semilocal search for the defect's structures."]}}